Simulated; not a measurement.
{"formula": "La3SiN4F", "space_group": "Pnma", "property": "electric field gradients and quadrupole couplings", "method": {"name": "r²SCAN", "program": "dft", "known_error": "In our tests on 74 crystals, 83 quadrupole couplings of various elements lay typically 10% from the measured ones, and within 25% four times in five, though small ones can be far off."}, "notes": ["The gradients are for atoms at rest. Vzz is the tensor's principal value of largest size. A coupling is the size of eQVzz/h, for the isotope's tabulated quadrupole moment Q (Stone, IAEA, INDC(NDS)-0833, 2021). A site's number counts its element's sites in the structure's order.", "The remaining notes are on the crystal's structure and ground state.", "The gap in r²SCAN is typically 20 to 30% too narrow, by our tests."], "values": {"sites": {"La1": {"Vzz_1e21_V_per_m2": 17.7, "asymmetry": 0.57, "isotope": "139La", "quadrupole_coupling_size_MHz": 88.1, "highest_NQR_line_MHz": 18.3}, "La2": {"Vzz_1e21_V_per_m2": 19.5, "asymmetry": 0.3, "isotope": "139La", "quadrupole_coupling_size_MHz": 97.3, "highest_NQR_line_MHz": 20.7}, "Si": {"Vzz_1e21_V_per_m2": -1.88, "asymmetry": 0.2}, "N1": {"Vzz_1e21_V_per_m2": -1.35, "asymmetry": 0.03, "Vzz_axis": "towards a neighbouring Si", "isotope": "14N", "quadrupole_coupling_size_MHz": 0.669, "highest_NQR_line_MHz": 0.507}, "N2": {"Vzz_1e21_V_per_m2": 0.56, "asymmetry": 0.7, "Vzz_axis": "at 73° to its shortest bond (to Si)", "isotope": "14N", "quadrupole_coupling_size_MHz": 0.277, "highest_NQR_line_MHz": 0.256}, "N3": {"Vzz_1e21_V_per_m2": -1.29, "asymmetry": 0.29, "Vzz_axis": "at 20° to its shortest bond (to Si)", "isotope": "14N", "quadrupole_coupling_size_MHz": 0.638, "highest_NQR_line_MHz": 0.524}, "F": {"Vzz_1e21_V_per_m2": -2.1, "asymmetry": 0.69}}}, "structure": {"cell": {"a": 9.936, "b": 7.739, "c": 6.9}, "sites": [["La", "4c", 0.0335, 0.25, 0.0861], ["La", "8d", 0.1624, 0.0253, 0.5995], ["Si", "4c", 0.3935, 0.25, 0.809], ["N", "4c", 0.2232, 0.25, 0.8731], ["N", "4c", 0.4925, 0.25, 0.0199], ["N", "8d", 0.0777, 0.5568, 0.1906], ["F", "4c", 0.2736, 0.25, 0.3378]], "relaxed_in": "r²SCAN", "starting_structure": "a calculated one from the Materials Project"}, "ground_state": {"method": "r²SCAN", "program": "dft", "energy_above_hull_meV_per_atom": 0, "magnetic_order": "none"}, "notes_on_the_results": {"notes": ["By Löwdin's projections, N1's p orbital along the axis of Vzz holds 1.44 electrons, and the two across it 1.43 each on average; N2's p orbital along the axis of Vzz holds 1.43 electrons, and the two across it 1.44 each on average; N3's p orbital along the axis of Vzz holds 1.45 electrons, and the two across it 1.43 each on average. These counts move charge from anions to cations, so they compare only between sites with like neighbours, and to about 0.03 electron. In our tests an imbalance of under 0.2 electron followed the gradient poorly."]}, "run_times": {"this_property": ["r²SCAN single point with electric field gradients (36 atoms, 72 k-points): 13 s on 16 vCPUs (AMD EPYC).", "r²SCAN single point (36 atoms, 72 k-points): 18 s on 16 vCPUs (AMD EPYC).", "Together these used 8.3 vCPU-minutes."]}}